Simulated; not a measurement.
{"formula": "La2(SeO4)3", "space_group": "R-3c", "property": "spin–orbit splittings at the band edges", "method": {"name": "r²SCAN with spin–orbit coupling", "program": "dft", "known_error": "In our tests on 11 semiconductors with no atom heavier than tellurium, r²SCAN's split-off energies were typically 5% under the measured ones (in Carrier and Wei, arXiv:cond-mat/0403409), while its gaps are usually too narrow, and its spin splittings have had only one test against measurement (Sakano et al., arXiv:1205.3005)."}, "notes": ["The bands, and so the gap, were made self-consistent with spin–orbit coupling, with no atom moved.", "The crystal has an inversion, which with time reversal keeps every level twofold, so no band's spins are split.", "Coordinates of k are in the reciprocal axes of the conventional cell.", "The remaining notes are on the crystal's structure and ground state.", "The gap in r²SCAN is typically 20 to 30% too narrow, by our tests."], "caution": "The crystal's structure or ground state is in some doubt; see the notes after the results.", "structure": {"cell": {"a": 10.018, "c": 25.854}, "sites": [["La", "12c", 0, 0, 0.1426], ["Se", "18e", 0.2806, 0, 0.25], ["O", "36f", 0.0338, 0.2161, 0.9065], ["O", "36f", 0.0323, 0.2033, 0.1992]], "relaxed_in": "r²SCAN", "starting_structure": "a guess, made by putting other elements into another crystal's structure, and relaxing or resizing it with learned potentials"}, "values": {"r²SCAN_gap_without_the_coupling_eV": 5.25, "r²SCAN_gap_with_the_coupling_eV": 5.26, "valence_top_at": "zone-boundary point k = (0, 0.5, 1)", "conduction_bottom_at": "zone-boundary point k = (0, 0.5, 1)", "valence_spin_splitting_meV": 0, "valence_spin_splitting_coefficient_α_eV_Å": 0, "conduction_spin_splitting_meV": 0, "conduction_spin_splitting_coefficient_α_eV_Å": 0}, "ground_state": {"method": "r²SCAN", "program": "dft", "energy_above_hull_meV_per_atom": 31, "magnetic_order": "none"}, "notes_on_the_results": {"notes": ["Without the coupling, neither edge is a threefold level that lies clear of the other bands, so no split-off energy is given.", "The remaining notes are on the crystal's structure and ground state.", "The crystal lies 31 meV per atom above another structure of this formula, one built by analogy with a form of Pr₂S₃O₁₂, in space group C2/c."]}, "run_times": {"this_property": ["r²SCAN+SOC single point with band energies (34 atoms, 16 k-points, with a search for the band edges over many further k-points): 28 s on 16 vCPUs (AMD EPYC)."]}}